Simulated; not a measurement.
{"formula": "ZnGa2Te2S2", "space_group": "C2", "property": "Bader charges", "method": {"name": "r²SCAN+rVV10, with Bader's analysis of the density", "program": "our DFT code", "known_error": "In our tests on over 100 crystals, our DFT code's and VASP's mean charges of an element differed by 0.01 e in the median, and by about 0.3 e at most, in perchlorates, where our DFT code's match a calculation with all the electrons."}, "notes": ["A Bader charge is not an oxidation state: in a salt it's usually smaller, and in an alloy it also counts how the atoms share the space.", "Our own script averages the atoms' charges, and gives any maximum of the density on a bond between two like atoms of a non-metal or metalloid to those atoms.", "The values leave out spin–orbit coupling.", "The remaining notes are on the crystal's structure and ground state.", "The gap in r²SCAN+rVV10 is typically 20 to 30% too narrow, by our tests."], "structure": {"cell": {"a": 7.888, "b": 10.886, "c": 5.679, "beta": 133.11}, "sites": [["Zn", "2a", 0, 0, 0], ["Ga", "2a", 0, 0.4956, 0], ["Ga", "2b", 0, 0.723, 0.5], ["Te", "4c", 0.2265, 0.3522, 0.5007], ["S", "4c", 0.2343, 0.6162, 0.9812]], "relaxed_in": "r²SCAN+rVV10", "starting_structure": "a calculated one from the Open Quantum Materials Database"}, "values": {"mean_charges_e": {"Zn": 0.77, "Ga": 0.99, "Te": -0.47, "S": -0.92}, "mean_basin_volumes_Å3": {"Zn": 15.3, "Ga": 15.1, "Te": 37.5, "S": 28.8}}, "ground_state": {"method": "r²SCAN+rVV10", "program": "our DFT code", "energy_above_hull_meV_per_atom": 50, "magnetic_order": "none"}, "run_times": {"this_property": ["Our DFT code, r²SCAN+rVV10 single point with Bader charges (7 atoms, 224 k-points): 38 s on 4 vCPUs (AMD EPYC)."]}}